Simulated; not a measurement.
{"formula": "ZnCoI4", "space_group": "I4_1/a", "property": "relaxed structure and formation energy", "method": {"name": "r²SCAN+U+rVV10 (U = 2.3 eV on Co)", "program": "our DFT code", "known_error": "On oxides and halides with a U in our tests, it missed measured formation enthalpies by 0.03 eV per atom and volumes by 2% on average. Its competing phases and elements may have used any of our builds. Put on one zero, their energies agreed within 0.13 meV per atom in nine of ten, but about one magnetic run in fifty ended in another state."}, "notes": ["A learned potential took the relaxation's first steps, and DFT finished it. No distortion of lower symmetry was looked for, except any that an order of spins or orbitals brings, so the crystal may be unstable against one.", "The values with spin–orbit coupling rest on a further run, with no atom moved and the spins started along c. All the others leave it out. In our tests on six compounds, our DFT code and VASP differed by 0.01 eV per atom on average in the coupling's effect on the formation energy.", "The hull is built from a list of measured and predicted phases of these elements, in the same method. Most of those were relaxed by a learned potential and then loosely by DFT, which in a few left the potential's cell as it was.", "The energies of the metals with a U, and of O₂, F₂ and Cl₂, each have a shift that is fitted to measured formation enthalpies.", "The formation energy is relative to hcp Zn, Co's fitted energy and solid I₂.", "Our list of phases has no other structure of this formula, so none was compared.", "Its gap is called direct or indirect in the zone of the magnetic cell, which is twice as large as the crystal's primitive cell and folds its bands.", "In our tests on five chlorides and bromides, the gap in r²SCAN with a U was up to 1.5 eV too narrow.", "r²SCAN+U+rVV10 can choose the wrong magnetic order, or give one to a crystal that really has none."], "caution": "Some of these results are doubtful; see the notes after them.", "values": {"formation_energy_eV_per_atom": -0.469, "energy_above_hull_meV_per_atom": 5, "band_gap_eV": 2.05, "gap_is_direct": false, "least_direct_gap_eV": 2.09, "density_g_per_cm3": 4.9, "volume_Å3_per_atom": 35.71, "magnetic_order": "antiferromagnetic", "kind_of_order_is_decided_in_this_method": true, "net_moment_μB_per_formula_unit": 0.0, "formation_energy_with_spin_orbit_eV_per_atom": -0.454, "band_gap_with_spin_orbit_eV": 1.96, "dimensions_of_bonding": 2, "is_polar": false, "nearest_neighbours_Å": {"Co–I": 2.62, "Zn–I": 2.62}, "neighbours": {"Zn": "4 I at 2.62 Å [ZnI₄ tetrahedron, angles 105 to 112°]", "Co": "4 I at 2.62 Å [CoI₄ tetrahedron, angles 105 to 112°]", "I": "1 Co at 2.62 Å and 1 Zn at 2.62 Å (Co–I–Zn 105°)"}, "lowest_mixture_of_other_formulas": [{"formula": "ZnI2", "space_group": "I4_1/acd", "share_of_atoms": 0.5, "formation_energy_eV_per_atom": -0.673, "structure_is_from": "the Materials Project"}, {"formula": "CoI2", "space_group": "P-3m1", "share_of_atoms": 0.5, "formation_energy_eV_per_atom": -0.276, "structure_is_from": "the Materials Project"}], "energy_above_that_mixture_meV_per_atom": 5}, "structure": {"origin_choice": 2, "cell": {"a": 5.865, "c": 24.92}, "sites": [["Zn", "4a", 0, 0.25, 0.125], ["Co", "4b", 0, 0.25, 0.625], ["I", "16f", 0.2495, 0.0004, 0.5608]], "relaxed_in": "r²SCAN+U+rVV10 (U = 2.3 eV on Co)", "before_relaxation": {"source": "a calculated one from the Alexandria database", "space_group": "I4_1/a", "origin_choice": 2, "cell": {"a": 5.936, "c": 27.608}, "sites": [["Zn", "4a", 0, 0.25, 0.125], ["Co", "4b", 0, 0.25, 0.625], ["I", "16f", 0.2442, 0.0052, 0.5679]]}}, "notes_on_the_results": {"notes": ["Through its 4 I, Zn shares corners with 4 Co. Through its 4 I, Co shares corners with 4 Zn.", "The strongest bonds, judged by their lengths, form layers, and the shortest contact between those is I–I at 4.21 Å.", "Occupations of the d shells' natural orbitals, out of 1 for each spin, with U = 2.3 eV on Co: Co, majority 1.00 × 5 and minority 0.99 × 2, 0.14 × 2, 0.11.", "The electrons with a U may settle in several states, and this is the lowest that a search found in this cell."]}, "run_times": {"relaxation_and_ground_state": ["The learned potential PET-OMat, first guess at the structure, which DFT may not use (12 atoms): 10 s on 4 vCPUs (AMD EPYC).", "Our DFT code, r²SCAN+U+rVV10 single point, 6 runs (12 atoms, spin-polarised): from 14 s (25 k-points, light settings) to 22 s (25 k-points) on 4 vCPUs (Intel Xeon), summing to 1.8 min.", "Our DFT code, r²SCAN+U+rVV10 single point, 11 runs (spin-polarised, light settings): from 13 s (24 atoms, 12 k-points) to 46 s (24 atoms, 32 k-points) on 16 vCPUs (Intel Xeon), summing to 4.3 min.", "Our DFT code, r²SCAN+U+rVV10 search for the lowest filling of the orbitals, 2 runs (spin-polarised, light settings): 62 s (24 atoms, 4 k-points) and 2.0 min (12 atoms, 9 k-points) on 4 vCPUs (Intel Xeon).", "Our DFT code, r²SCAN+U+rVV10 relaxation, 5 runs (spin-polarised): from 13 s (12 atoms, 25 k-points, 2 steps) to 2.7 min (24 atoms, 100 k-points, 2 steps) on 16 vCPUs (Intel Xeon), summing to 4.7 min.", "Our DFT code, r²SCAN+U+rVV10 single point (12 atoms, 25 k-points, light settings): 28 s on 4 vCPUs (Intel Xeon).", "Our DFT code, r²SCAN+U+rVV10 single point with band energies, 4 runs (24 atoms, spin-polarised): from 50 s (12 k-points, bands at 14 k-points) to 4.7 min (100 k-points, bands at 86 k-points) on 16 vCPUs (Intel Xeon), summing to 12 min.", "Our DFT code, r²SCAN+U+rVV10+SOC single point with band energies (24 atoms, 12 k-points, bands at 14 k-points): 4.2 min on 16 vCPUs (AMD EPYC).", "Together these used 7.0 vCPU-hours."]}}